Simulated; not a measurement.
{"subject": "A step of wet etching: the Si–O bond of Si(OH)₃–OAs(OH)₂, attacked in water by HF with H₃O⁺, with 3 further water molecules", "context": "The cluster is a free molecule that stands for one site of arsenic-doped oxide, with no lattice to hold it. The etchant is met in acidified HF. Clusters and etchants are crossed systematically, so this needn't be a workable etch, and one step's rate isn't a film's etch rate.", "cluster_smiles": "O[As](O)[O:2][Si:1](O)(O)O", "etchant_smiles": "[FH:3].[OH3+]", "numbered_atoms": "1 is the centre, 2 leaves it, and 3 or an atom like it attacks. Protons on N, O, S and halogens are free to move, so the names are of the starting forms.", "total_charge": 1, "method": {"search": "A learned potential (OrbMol-v2), with a correction for the solvent that we fitted to DFT, searched at random for the complexes, intermediates and saddles, with protons passing directly or by way of the other molecules. It kept only paths on which the named etchant breaks the named bond, though a water may bind the centre too, and which leave the cluster's other bonds whole. So an attack by another of the molecules, on another bond or on a capping group may be faster. Most of that search ran on a quicker network that we taught to copy the potential, which then refined the lowest. All structures are closed shells, so no path by way of radicals, or of the solid's own electrons and holes, was searched.", "structures_and_vibrations": "B3LYP-D4 in PySCF, in a C-PCM continuum of water with SMD's radii (but at least 2 Å for metals), then converged the lowest candidates, followed each saddle downhill to both its ends by relaxations in short steps, and gave the vibrations, by differences of its forces. Its basis is def2-SVP on H to F, and def2-TZVP on heavier atoms without the main groups' f functions, with diffuse functions on N, chalcogens and halogens. Every structure, vibration and energy here is from DFT or beyond. ", "energies": "Final energies are single points by PySCF, in the def2-TZVPD basis with density fitting, in SMD's continuum of water at 25 °C, with SMD18's radii for Br and I and at least 2 Å for each metal. Elements past Kr have def2's scalar-relativistic core potentials, and there is no other relativity, no spin–orbit coupling and no counterpoise correction. The second continuum is C-PCM, with 1.2 times the van der Waals radii (1.32 Å for H, and at least 2.4 Å for metals) and no surface tensions. The values in a vacuum are on the same structures. There most ions with two or more negative charges don't bind their last electrons, which only the basis holds in. CCSD(T) is a composite estimate of its basis limit in a vacuum, with ωB97M-V's solvation energy added: Hartree–Fock in quadruple zeta, MP2's correlation extrapolated from triple and quadruple zeta (both by PySCF), and Psi4's DLPNO-CCSD(T) less its local MP2 in triple zeta, with its normal cut-offs, but for a tight one on pairs and looser ones on triples. The bases are jun-cc-pV(n+d)Z for H, B to F and Al to Cl, cc-pwCVnZ for the d block, and aug-cc-pwCVnZ less its highest diffuse shell for the heavier p block, with core potentials from Cu on. The d block's outer cores and the heavier p block's d shells are correlated, and other cores are frozen. On 14 small reactions of ours, the local approximation was 0.014 eV (0.6% of their mean size) from canonical CCSD(T) on average, and at most 0.04 eV (3%), and bound every complex a little too weakly.", "charges_and_bond_orders": "Charges, Wiberg's bond orders (both in intrinsic atomic orbitals) and frontier levels are ωB97M-V's in SMD. Atoms are numbered by their lines in that point's own structure, and angles are in degrees.", "free_energies": "A free energy adds to each method's energy the zero-point and thermal terms of a rigid rotor and harmonic oscillator, with Grimme's free-rotor entropy for soft modes, at 1 mol/L. Each state is the lowest arrangement that was found for it, with no symmetry number or entropy of conformers, so values are for one bond. Changes of conformer and of hydrogen bonds, the moves of protons away from an intermediate's centre or within the reactants' and products' complexes, and a metal's uptake of water are all taken to be fast.", "barriers_and_rates": "The barrier is the largest rise in free energy along the path, from the separate reactants, their complex, or any intermediate that is reached before that rise's top. B3LYP-D4, with estimated thermal terms, judges which minima off the path are so reached. But where such a minimum seemed deep enough to raise the barrier, and its way in lay within about 30 kJ/mol of that top, ωB97M-V at 25 °C settles it for all methods. Every method's barrier is along the path that is lowest by ωB97M-V, which needn't be its own lowest. Rates are Eyring's, with no tunnelling or recrossing. The continuum is that of pure water at 25 °C at every temperature, which is a rough stand-in for a hot or concentrated bath, and its own entropy is counted in the energy. Bringing molecules together costs a gas's entropy here, so a barrier from the separate reactants probably grows too fast with temperature, by roughly 15 kJ/mol in 100 K, and these rates give no reliable activation energy."}, "known_errors": "These calculations missed their check against measurements, in every method. On 31 measured rates of molecules in water, ωB97M-V's barriers are 13 kJ/mol (17%) off on average, which is over a hundredfold in rate. It orders 49 of 53 clearly different pairs of molecules' rates rightly, but its differences are about as far off as the measured ones are large. Against 19 etch rates of Si, Ge and their compounds, each taken as one site's barrier, it's 27 kJ/mol (30%) off, and orders only 16 of 21 clear pairs rightly, so it doesn't predict selectivities. Its 22 activation energies are 30 kJ/mol (51%) too low on average. No molecule tested an oxidation, fluoride's attack on Si, or any bond of Si or Ge but Si–O, and nothing tested HfO₂, ZrO₂, a low-k film or any III–V compound but AlN. For Si–O bonds, ωB97M-V's barriers are 13 kJ/mol (19%) too high on average for four methylsiloxanes with H₃O⁺ and OH⁻, but 30 (30%) too low against six etch rates of silica. In our own tests, three new searches in place of the one, with an earlier and less thorough way of following them up, moved 102 barriers by 4 kJ/mol (6%) on average, 13 of them by over 10, and by at most 26. Converging and vibrating the structures again in a triple-zeta basis on every atom moved 21 smaller cases' barriers by 1.2 kJ/mol (1.4%) on average, and by at most 4. The forces leave out the grid's response. Adding it, on a finer grid, moved 34 structures' free energies by 0.3 kJ/mol on average (0.4% of a typical barrier), and by at most 3.", "separate_reactants": {"about": "The zero of every level is the cluster alone at 1 mol/L, and the etchant together with its waters at 1 mol/L, each in the continuum. That leaves out the coming together of HF and H₃O⁺ from a dilute bath, whose free energy is +21 kJ/mol by ωB97M-V at 1 mol/L, from three waters round each.", "cluster": {"centre": "Si5", "centre's_charge": 1.93, "centre's_neighbours": [{"atoms": "Si5–O4", "group": "O(As), which leaves", "length_ang": 1.64, "bond_order": 0.74, "charge": -0.97, "hydrogen_bonds_accepted": 0}, {"atoms": "Si5–O6", "group": "OH", "length_ang": 1.634, "bond_order": 0.75, "charge": -0.92, "hydrogen_bonds_accepted": 0, "angle_from_the_leaving_atom": 111}, {"atoms": "Si5–O7", "group": "OH", "length_ang": 1.636, "bond_order": 0.74, "charge": -0.92, "hydrogen_bonds_accepted": 0, "angle_from_the_leaving_atom": 112}, {"atoms": "Si5–O8", "group": "OH", "length_ang": 1.639, "bond_order": 0.75, "charge": -0.94, "hydrogen_bonds_accepted": 0, "angle_from_the_leaving_atom": 108}], "highest_filled_eV": -10.252, "lowest_empty_eV": 0.739}, "etchant_with_its_waters": {"molecules": "HF + H₃O⁺ + 3 H₂O", "highest_filled_eV": -12.274, "imaginary_modes_counted_as_real_per_cm": ["30i"]}}, "mechanism": "associative: the centre takes a new group, and the bond breaks afterwards", "lowest_path_found": [{"point": "the reactants' complex", "molecules": "AsSiH₅O₆ + HF + H₃O⁺ + 3 H₂O", "free_energy_at_25_C_kJ_per_mol": {"ωB97M-V": 15.4, "PBE0-D3(BJ)": 7.6, "r²SCAN-D4": 10.2, "LC-ωPBE-D3(BJ)": 16.7, "ωB97M-V in C-PCM": 12.7}, "energy_without_thermal_terms_by_ωB97M-V_kJ_per_mol": -56.3, "centre": "Si5", "centre's_charge": 1.94, "centre's_neighbours": [{"atoms": "Si5–O4", "group": "O(As), which leaves", "length_ang": 1.628, "bond_order": 0.74, "charge": -0.95, "hydrogen_bonds_accepted": 0}, {"atoms": "Si5–O6", "group": "OH", "length_ang": 1.62, "bond_order": 0.78, "charge": -0.93, "hydrogen_bonds_accepted": 0, "angle_from_the_leaving_atom": 108}, {"atoms": "Si5–O7", "group": "OH", "length_ang": 1.647, "bond_order": 0.7, "charge": -0.89, "hydrogen_bonds_accepted": 1, "angle_from_the_leaving_atom": 112}, {"atoms": "Si5–O8", "group": "OH", "length_ang": 1.634, "bond_order": 0.76, "charge": -0.91, "hydrogen_bonds_accepted": 0, "angle_from_the_leaving_atom": 112}]}, {"point": "saddle 1", "what": "Between the two ends of its descents, Si5–F9 forms and H23 moves from F9 to O11.", "unstable_mode_per_cm": "175i", "that_mode_mostly_changes": ["Si5–F9", "F9–H23", "O11–H23"], "free_energy_at_25_C_kJ_per_mol": {"ωB97M-V": 50.6, "PBE0-D3(BJ)": 52.6, "r²SCAN-D4": 47.1, "LC-ωPBE-D3(BJ)": 53.9, "ωB97M-V in C-PCM": 52.2}, "energy_without_thermal_terms_by_ωB97M-V_kJ_per_mol": -11.6, "centre": "Si5", "centre's_charge": 1.91, "centre's_neighbours": [{"atoms": "Si5–O4", "group": "O(As), which leaves", "length_ang": 1.619, "bond_order": 0.77, "charge": -0.96, "hydrogen_bonds_accepted": 0}, {"atoms": "Si5–O6", "group": "OH", "length_ang": 1.629, "bond_order": 0.77, "charge": -0.9, "hydrogen_bonds_accepted": 0, "angle_from_the_leaving_atom": 118}, {"atoms": "Si5–O7", "group": "OH", "length_ang": 1.626, "bond_order": 0.78, "charge": -0.9, "hydrogen_bonds_accepted": 0, "angle_from_the_leaving_atom": 114}, {"atoms": "Si5–O8", "group": "OH₂", "length_ang": 1.737, "bond_order": 0.53, "charge": -0.73, "hydrogen_bonds_accepted": 0, "angle_from_the_leaving_atom": 104}, {"atoms": "Si5–F9", "group": "F", "length_ang": 2.415, "bond_order": 0.14, "charge": -0.64, "hydrogen_bonds_accepted": 1, "angle_from_the_leaving_atom": 83}], "other_changing_bonds": [{"atoms": "F9–H23", "length_ang": 1.217, "bond_order": 0.34}, {"atoms": "O11–H23", "length_ang": 1.141, "bond_order": 0.49}], "other_imaginary_modes_counted_as_real_per_cm": ["52i"]}, {"point": "intermediate 1", "what": "an adduct", "molecules": "AsSiH₆O₆F + H₃O⁺ + 3 H₂O", "free_energy_at_25_C_kJ_per_mol": {"ωB97M-V": 13.3, "PBE0-D3(BJ)": 19.9, "r²SCAN-D4": 14.7, "LC-ωPBE-D3(BJ)": 19.9, "ωB97M-V in C-PCM": 10.3}, "energy_without_thermal_terms_by_ωB97M-V_kJ_per_mol": -68.0, "centre": "Si5", "centre's_charge": 1.91, "centre's_neighbours": [{"atoms": "Si5–O4", "group": "O(As), which leaves", "length_ang": 1.66, "bond_order": 0.68, "charge": -0.96, "hydrogen_bonds_accepted": 0}, {"atoms": "Si5–O6", "group": "OH", "length_ang": 1.659, "bond_order": 0.72, "charge": -0.92, "hydrogen_bonds_accepted": 0, "angle_from_the_leaving_atom": 118}, {"atoms": "Si5–O7", "group": "OH", "length_ang": 1.66, "bond_order": 0.72, "charge": -0.92, "hydrogen_bonds_accepted": 0, "angle_from_the_leaving_atom": 118}, {"atoms": "Si5–O8", "group": "OH₂", "length_ang": 1.921, "bond_order": 0.37, "charge": -0.7, "hydrogen_bonds_accepted": 0, "angle_from_the_leaving_atom": 87}, {"atoms": "Si5–F9", "group": "F", "length_ang": 1.7, "bond_order": 0.52, "charge": -0.64, "hydrogen_bonds_accepted": 0, "angle_from_the_leaving_atom": 95}]}, {"point": "saddle 2", "what": "Between the two ends of its descents, H27 moves from O8 to O13 and H28 moves from O13 to O3.", "unstable_mode_per_cm": "743i", "that_mode_mostly_changes": ["O13–H28", "O3–H28"], "free_energy_at_25_C_kJ_per_mol": {"ωB97M-V": 42.2, "PBE0-D3(BJ)": 40.5, "r²SCAN-D4": 32.4, "LC-ωPBE-D3(BJ)": 45.2, "ωB97M-V in C-PCM": 50.4}, "energy_without_thermal_terms_by_ωB97M-V_kJ_per_mol": -34.9, "centre": "Si5", "centre's_charge": 1.89, "centre's_neighbours": [{"atoms": "Si5–O4", "group": "O(As), which leaves", "length_ang": 1.688, "bond_order": 0.65, "charge": -0.94, "hydrogen_bonds_accepted": 0}, {"atoms": "Si5–O6", "group": "OH", "length_ang": 1.672, "bond_order": 0.72, "charge": -0.92, "hydrogen_bonds_accepted": 0, "angle_from_the_leaving_atom": 120}, {"atoms": "Si5–O7", "group": "OH", "length_ang": 1.69, "bond_order": 0.66, "charge": -0.89, "hydrogen_bonds_accepted": 1, "angle_from_the_leaving_atom": 113}, {"atoms": "Si5–O8", "group": "OH", "length_ang": 1.766, "bond_order": 0.55, "charge": -0.88, "hydrogen_bonds_accepted": 1, "angle_from_the_leaving_atom": 95}, {"atoms": "Si5–F9", "group": "F", "length_ang": 1.75, "bond_order": 0.45, "charge": -0.62, "hydrogen_bonds_accepted": 1, "angle_from_the_leaving_atom": 88}], "other_changing_bonds": [{"atoms": "O3–H28", "length_ang": 1.204, "bond_order": 0.43}, {"atoms": "O8–H27", "length_ang": 1.554, "bond_order": 0.17}, {"atoms": "O13–H27", "length_ang": 1.023, "bond_order": 0.66}, {"atoms": "O13–H28", "length_ang": 1.219, "bond_order": 0.41}]}, {"point": "intermediate 2", "what": "an adduct", "molecules": "AsSiH₅O₆F⁻ + 2 H₃O⁺ + 2 H₂O", "free_energy_at_25_C_kJ_per_mol": {"ωB97M-V": 38.2, "PBE0-D3(BJ)": 36.1, "r²SCAN-D4": 32.0, "LC-ωPBE-D3(BJ)": 39.6, "ωB97M-V in C-PCM": 38.3}, "energy_without_thermal_terms_by_ωB97M-V_kJ_per_mol": -47.7, "centre": "Si5", "centre's_charge": 1.9, "centre's_neighbours": [{"atoms": "Si5–O4", "group": "O(As), which leaves", "length_ang": 1.775, "bond_order": 0.53, "charge": -0.91, "hydrogen_bonds_accepted": 1}, {"atoms": "Si5–O6", "group": "OH", "length_ang": 1.677, "bond_order": 0.69, "charge": -0.88, "hydrogen_bonds_accepted": 1, "angle_from_the_leaving_atom": 91}, {"atoms": "Si5–O7", "group": "OH", "length_ang": 1.683, "bond_order": 0.68, "charge": -0.89, "hydrogen_bonds_accepted": 1, "angle_from_the_leaving_atom": 90}, {"atoms": "Si5–O8", "group": "OH", "length_ang": 1.697, "bond_order": 0.64, "charge": -0.84, "hydrogen_bonds_accepted": 1, "angle_from_the_leaving_atom": 89}, {"atoms": "Si5–F9", "group": "F", "length_ang": 1.734, "bond_order": 0.49, "charge": -0.66, "hydrogen_bonds_accepted": 0, "angle_from_the_leaving_atom": 178}]}, {"point": "saddle 3", "what": "Between the two ends of its descents, H22 moves from O10 to O4.", "unstable_mode_per_cm": "664i", "that_mode_mostly_changes": ["O4–H22", "O10–H22"], "free_energy_at_25_C_kJ_per_mol": {"ωB97M-V": 32.3, "PBE0-D3(BJ)": 30.3, "r²SCAN-D4": 26.6, "LC-ωPBE-D3(BJ)": 32.9, "ωB97M-V in C-PCM": 34.0}, "energy_without_thermal_terms_by_ωB97M-V_kJ_per_mol": -44.7, "note": "By ωB97M-V, with the thermal terms, it lies under a neighbouring minimum, and so is no barrier from that side.", "centre": "Si5", "centre's_charge": 1.91, "centre's_neighbours": [{"atoms": "Si5–O4", "group": "O(As), which leaves", "length_ang": 1.809, "bond_order": 0.49, "charge": -0.85, "hydrogen_bonds_accepted": 1}, {"atoms": "Si5–O6", "group": "OH", "length_ang": 1.673, "bond_order": 0.69, "charge": -0.87, "hydrogen_bonds_accepted": 1, "angle_from_the_leaving_atom": 90}, {"atoms": "Si5–O7", "group": "OH", "length_ang": 1.676, "bond_order": 0.69, "charge": -0.89, "hydrogen_bonds_accepted": 1, "angle_from_the_leaving_atom": 89}, {"atoms": "Si5–O8", "group": "OH", "length_ang": 1.692, "bond_order": 0.65, "charge": -0.85, "hydrogen_bonds_accepted": 1, "angle_from_the_leaving_atom": 88}, {"atoms": "Si5–F9", "group": "F", "length_ang": 1.719, "bond_order": 0.5, "charge": -0.65, "hydrogen_bonds_accepted": 0, "angle_from_the_leaving_atom": 179}], "other_changing_bonds": [{"atoms": "O4–H22", "length_ang": 1.214, "bond_order": 0.41}, {"atoms": "O10–H22", "length_ang": 1.207, "bond_order": 0.42}]}, {"point": "intermediate 3", "what": "an adduct", "molecules": "AsSiH₆O₆F + H₃O⁺ + 3 H₂O", "free_energy_at_25_C_kJ_per_mol": {"ωB97M-V": 21.0, "PBE0-D3(BJ)": 25.5, "r²SCAN-D4": 20.6, "LC-ωPBE-D3(BJ)": 28.0, "ωB97M-V in C-PCM": 25.0}, "energy_without_thermal_terms_by_ωB97M-V_kJ_per_mol": -62.7, "centre": "Si5", "centre's_charge": 1.92, "centre's_neighbours": [{"atoms": "Si5–O4", "group": "OH(As), which leaves", "length_ang": 1.87, "bond_order": 0.42, "charge": -0.79, "hydrogen_bonds_accepted": 0}, {"atoms": "Si5–O6", "group": "OH", "length_ang": 1.658, "bond_order": 0.74, "charge": -0.91, "hydrogen_bonds_accepted": 0, "angle_from_the_leaving_atom": 91}, {"atoms": "Si5–O7", "group": "OH", "length_ang": 1.687, "bond_order": 0.65, "charge": -0.86, "hydrogen_bonds_accepted": 1, "angle_from_the_leaving_atom": 86}, {"atoms": "Si5–O8", "group": "OH", "length_ang": 1.676, "bond_order": 0.68, "charge": -0.88, "hydrogen_bonds_accepted": 1, "angle_from_the_leaving_atom": 86}, {"atoms": "Si5–F9", "group": "F", "length_ang": 1.688, "bond_order": 0.52, "charge": -0.64, "hydrogen_bonds_accepted": 0, "angle_from_the_leaving_atom": 178}]}, {"point": "saddle 4", "what": "Between the two ends of its descents, Si5–O4 breaks.", "unstable_mode_per_cm": "73i", "that_mode_mostly_changes": ["O4–Si5"], "free_energy_at_25_C_kJ_per_mol": {"ωB97M-V": 21.0, "PBE0-D3(BJ)": 24.8, "r²SCAN-D4": 22.8, "LC-ωPBE-D3(BJ)": 26.8, "ωB97M-V in C-PCM": 17.4}, "energy_without_thermal_terms_by_ωB97M-V_kJ_per_mol": -48.5, "centre": "Si5", "centre's_charge": 1.97, "centre's_neighbours": [{"atoms": "Si5–O4", "group": "OH(As), which leaves", "length_ang": 2.354, "bond_order": 0.19, "charge": -0.8, "hydrogen_bonds_accepted": 0}, {"atoms": "Si5–O6", "group": "OH", "length_ang": 1.63, "bond_order": 0.77, "charge": -0.9, "hydrogen_bonds_accepted": 0, "angle_from_the_leaving_atom": 81}, {"atoms": "Si5–O7", "group": "OH", "length_ang": 1.654, "bond_order": 0.7, "charge": -0.86, "hydrogen_bonds_accepted": 1, "angle_from_the_leaving_atom": 79}, {"atoms": "Si5–O8", "group": "OH", "length_ang": 1.644, "bond_order": 0.72, "charge": -0.88, "hydrogen_bonds_accepted": 1, "angle_from_the_leaving_atom": 80}, {"atoms": "Si5–F9", "group": "F", "length_ang": 1.634, "bond_order": 0.59, "charge": -0.61, "hydrogen_bonds_accepted": 0, "angle_from_the_leaving_atom": 178}], "other_imaginary_modes_counted_as_real_per_cm": ["18i"]}, {"point": "the products' complex", "molecules": "SiH₃O₃F + AsH₃O₃ + H₃O⁺ + 3 H₂O", "free_energy_at_25_C_kJ_per_mol": {"ωB97M-V": -8.0, "PBE0-D3(BJ)": -14.4, "r²SCAN-D4": -13.5, "LC-ωPBE-D3(BJ)": -2.1, "ωB97M-V in C-PCM": -8.9}, "energy_without_thermal_terms_by_ωB97M-V_kJ_per_mol": -79.6, "centre": "Si5", "centre's_charge": 2.0, "centre's_neighbours": [{"atoms": "Si5–O4", "group": "OH(As), which leaves", "length_ang": 3.778, "bond_order": 0, "charge": -0.8, "hydrogen_bonds_accepted": 1}, {"atoms": "Si5–O6", "group": "OH", "length_ang": 1.635, "bond_order": 0.73, "charge": -0.9, "hydrogen_bonds_accepted": 1}, {"atoms": "Si5–O7", "group": "OH", "length_ang": 1.615, "bond_order": 0.79, "charge": -0.94, "hydrogen_bonds_accepted": 0}, {"atoms": "Si5–O8", "group": "OH", "length_ang": 1.616, "bond_order": 0.8, "charge": -0.94, "hydrogen_bonds_accepted": 0}, {"atoms": "Si5–F9", "group": "F", "length_ang": 1.609, "bond_order": 0.62, "charge": -0.59, "hydrogen_bonds_accepted": 0}]}], "barrier": {"at_25_C_kJ_per_mol": {"ωB97M-V": 50.6, "PBE0-D3(BJ)": 52.6, "r²SCAN-D4": 47.1, "LC-ωPBE-D3(BJ)": 53.9, "ωB97M-V in C-PCM": 52.2}, "range_over_the_methods_kJ_per_mol": 6.8, "that_range_as_percent_of_ωB97M-V's_barrier": 13, "by_ωB97M-V_it_runs": "from the separate reactants to saddle 1", "its_parts_by_ωB97M-V_kJ_per_mol": {"energy_in_a_vacuum": -74.6, "the_continuum": 63.0, "zero_point_energy": 7.6, "thermal_enthalpy": 0.9, "minus_T_times_entropy": 53.8}, "the_same_rise_by_the_structures'_B3LYP-D4_kJ_per_mol": 43.5}, "rates": [{"celsius": 25, "barrier_by_ωB97M-V_kJ_per_mol": 50.6, "log10_of_the_rate_per_second_with_1_mol_per_L_of_etchant_with_its_parts_together": {"ωB97M-V": 3.9, "PBE0-D3(BJ)": 3.6, "r²SCAN-D4": 4.5, "LC-ωPBE-D3(BJ)": 3.4, "ωB97M-V in C-PCM": 3.6}}, {"celsius": 80, "barrier_by_ωB97M-V_kJ_per_mol": 61.0, "log10_of_the_rate_per_second_with_1_mol_per_L_of_etchant_with_its_parts_together": {"ωB97M-V": 3.8, "PBE0-D3(BJ)": 3.5, "r²SCAN-D4": 4.4, "LC-ωPBE-D3(BJ)": 3.4, "ωB97M-V in C-PCM": 3.6}}], "another_path": {"mechanism": "associative: the centre takes a new group, and the bond breaks afterwards", "points": ["the reactants' complex", {"point": "saddle 5", "what": "Between the two ends of its descents, Si5–F9 forms and H27 moves from F9 to O13.", "unstable_mode_per_cm": "186i", "that_mode_mostly_changes": ["Si5–F9", "F9–H27"], "free_energy_at_25_C_kJ_per_mol": {"ωB97M-V": 53.4, "PBE0-D3(BJ)": 51.0, "r²SCAN-D4": 46.4, "LC-ωPBE-D3(BJ)": 56.5, "ωB97M-V in C-PCM": 53.9}, "energy_without_thermal_terms_by_ωB97M-V_kJ_per_mol": -24.2, "centre": "Si5", "centre's_charge": 1.89, "centre's_neighbours": [{"atoms": "Si5–O4", "group": "O(As), which leaves", "length_ang": 1.68, "bond_order": 0.66, "charge": -0.96, "hydrogen_bonds_accepted": 0}, {"atoms": "Si5–O6", "group": "OH", "length_ang": 1.645, "bond_order": 0.75, "charge": -0.91, "hydrogen_bonds_accepted": 0, "angle_from_the_leaving_atom": 97}, {"atoms": "Si5–O7", "group": "OH", "length_ang": 1.672, "bond_order": 0.67, "charge": -0.86, "hydrogen_bonds_accepted": 1, "angle_from_the_leaving_atom": 96}, {"atoms": "Si5–O8", "group": "OH", "length_ang": 1.658, "bond_order": 0.71, "charge": -0.89, "hydrogen_bonds_accepted": 1, "angle_from_the_leaving_atom": 102}, {"atoms": "Si5–F9", "group": "F", "length_ang": 2.146, "bond_order": 0.23, "charge": -0.61, "hydrogen_bonds_accepted": 1, "angle_from_the_leaving_atom": 176}], "other_changing_bonds": [{"atoms": "F9–H27", "length_ang": 1.278, "bond_order": 0.29}, {"atoms": "O13–H27", "length_ang": 1.099, "bond_order": 0.53}]}, "intermediate 2", "saddle 3", "intermediate 3", "saddle 4", "the products' complex"], "barrier_at_25_C_kJ_per_mol": {"ωB97M-V": 53.4, "PBE0-D3(BJ)": 51.0, "r²SCAN-D4": 46.4, "LC-ωPBE-D3(BJ)": 56.5, "ωB97M-V in C-PCM": 53.9}}, "net_reaction": {"about": "That bond's reaction with the neutral reagent, between separate molecules in the continuum with no explicit water, each at 1 mol/L but for water, which is pure. Against eight measured equilibria, ωB97M-V's net reactions are 28 kJ/mol (109%) too favourable for the four in which HF replaces a borate's OH, and 6 (47%) off on average for the rest. Against the NBS tables (Wagman et al., J. Phys. Chem. Ref. Data 11, Suppl. 2, 1982), ωB97M-V in SMD hydrates a lone HF 14 kJ/mol (43%) too weakly, and a water 4 kJ/mol (16%) too strongly, which by itself makes the side with HF too high.", "smiles": "F + O[As](O)O[Si](O)(O)O >> O[As](O)O + O[Si](O)(O)F", "free_energy_at_25_C_kJ_per_mol": {"ωB97M-V": -41.3, "PBE0-D3(BJ)": -40.8, "r²SCAN-D4": -45.8, "LC-ωPBE-D3(BJ)": -39.8, "CCSD(T)": -42.5, "ωB97M-V in C-PCM": -38.4}, "energy_without_thermal_terms_by_ωB97M-V_kJ_per_mol": -22.5}, "starts_in_the_search": 9992, "series": ["Si(OH)₃ bound to a glass's dopant through O, in which what changes is the group that leaves", "Si(OH)₃–OAs(OH)₂ with each etchant"], "structures_ang": {"the separate cluster": ["O 0.049 -1.047 -2.097", "As 0.842 -1.771 -0.640", "O -0.822 -2.113 0.030", "O 1.119 -0.210 0.265", "Si 0.146 1.075 0.567", "O 0.611 1.853 1.927", "O 0.305 2.257 -0.554", "O -1.400 0.542 0.675", "H 0.718 -0.869 -2.780", "H -0.749 -2.707 0.797", "H 0.531 1.386 2.773", "H 0.147 2.025 -1.481", "H -1.497 -0.423 0.518"], "the reactants' complex": ["O 1.835 -2.360 -0.144", "As 2.084 -1.294 -1.618", "O 0.369 -1.340 -2.255", "O 1.801 0.138 -0.592", "Si 1.407 1.717 -0.578", "O 1.241 2.192 0.962", "O -0.019 1.998 -1.351", "O 2.517 2.638 -1.344", "F -2.436 1.474 2.100", "O -1.780 -1.462 -0.646", "O -0.047 0.405 2.558", "O -0.221 -1.878 1.347", "O -2.394 1.154 -0.255", "H 2.032 -3.291 -0.349", "H 0.353 -1.795 -3.116", "H 0.824 1.560 1.600", "H -0.088 1.791 -2.297", "H 3.452 2.548 -1.107", "H -0.956 0.797 2.533", "H -2.419 -2.147 -0.901", "H -2.422 1.343 1.045", "H -1.058 -1.468 -1.331", "H 0.205 0.355 3.494", "H -0.114 -0.991 1.844", "H 0.631 -2.073 0.824", "H -0.936 -1.743 0.627", "H -1.572 1.552 -0.632", "H -2.286 0.182 -0.418"], "saddle 1": ["O -2.094 0.554 0.236", "As -0.919 1.755 0.912", "O -1.179 2.854 -0.515", "O 0.604 0.994 0.258", "Si 1.215 -0.461 -0.102", "O 0.367 -1.433 -1.098", "O 2.840 -0.528 -0.078", "O 0.931 -1.400 1.331", "F 1.699 0.590 -2.222", "O -2.230 0.068 -2.478", "O -0.263 1.774 -2.774", "O 2.148 -0.891 3.474", "O -1.584 -1.765 1.777", "H -2.096 -0.256 0.797", "H -0.956 3.769 -0.269", "H 0.306 -1.138 -2.019", "H 3.277 -0.053 -0.803", "H -0.042 -1.615 1.553", "H 1.447 -1.180 2.212", "H -0.994 1.076 -2.806", "H -2.000 -0.858 -2.655", "H -2.213 0.155 -1.494", "H 0.702 1.222 -2.518", "H -0.515 2.306 -1.967", "H 2.281 0.065 3.595", "H 3.041 -1.274 3.479", "H -1.940 -2.611 1.457", "H -1.833 -1.717 2.715"], "intermediate 1": ["O -2.195 -1.336 0.588", "As -2.411 0.496 0.479", "O -1.730 0.864 2.133", "O -0.824 0.648 -0.303", "Si 0.174 1.927 -0.651", "O 1.289 2.385 0.490", "O 0.276 2.424 -2.231", "O 1.492 0.627 -1.163", "F -0.957 3.119 -0.217", "O 1.753 -1.177 0.799", "O -0.107 -2.382 -0.493", "O 0.322 -1.198 -2.810", "O 0.641 -0.201 2.992", "H -0.464 -0.867 -3.275", "H -2.447 1.027 2.770", "H 0.987 3.095 1.074", "H -0.319 3.156 -2.452", "H 0.444 -0.885 3.649", "H 0.666 -1.983 0.055", "H 1.721 0.014 -0.409", "H -0.238 0.159 2.719", "H 1.376 -0.833 1.665", "H -0.965 -1.990 -0.094", "H 1.151 0.025 -1.874", "H 0.832 -1.692 -3.473", "H -0.004 -1.996 -1.420", "H -3.043 -1.789 0.442", "H 2.581 -1.637 1.008"], "saddle 2": ["O 1.816 -2.011 0.931", "As 2.064 -0.745 -0.360", "O 0.745 -1.464 -1.545", "O 1.028 0.376 0.527", "Si 0.239 1.794 0.063", "O 0.922 3.276 0.428", "O -1.286 1.510 -0.607", "O 0.956 1.865 -1.549", "F -0.548 1.795 1.626", "O -1.701 -1.198 -0.395", "O -0.692 -0.193 3.393", "O -0.646 -2.134 1.776", "O 0.619 0.105 -3.374", "H 2.338 -2.811 0.743", "H -0.165 -1.502 -1.138", "H 0.738 3.585 1.327", "H -1.302 1.609 -1.570", "H 1.741 2.425 -1.627", "H -0.655 0.583 2.784", "H -2.537 -1.523 -0.763", "H -0.267 0.159 -3.770", "H -1.726 -0.208 -0.434", "H -1.521 -0.102 3.889", "H -0.698 -1.369 2.482", "H 0.322 -2.175 1.479", "H -1.154 -1.800 0.962", "H 0.728 0.915 -2.758", "H 0.644 -0.764 -2.519"], "intermediate 2": ["O -1.091 0.519 -2.612", "As -0.633 1.972 -1.517", "O -2.288 2.610 -1.265", "O -0.467 0.937 -0.060", "Si -1.491 0.019 1.063", "O -2.884 0.641 0.367", "O -0.739 0.777 2.364", "O -0.796 -1.414 0.478", "F -2.457 -0.922 2.152", "O 2.048 0.657 0.250", "O 0.098 -1.610 -1.867", "O 1.932 0.171 2.741", "O 2.699 -1.245 -1.473", "H -1.015 0.775 -3.548", "H -2.777 1.962 -0.692", "H -3.711 0.336 0.767", "H -1.129 0.517 3.213", "H -1.128 -2.224 0.895", "H -0.248 -1.595 -0.888", "H 2.161 0.419 1.246", "H 2.363 -0.096 -0.334", "H 1.025 0.756 0.114", "H 1.092 -1.486 -1.816", "H -0.317 -0.760 -2.275", "H 0.977 0.427 2.750", "H 2.384 0.819 3.304", "H 3.151 -2.042 -1.148", "H 3.241 -0.920 -2.212"], "saddle 3": ["O -1.207 0.478 -2.649", "As -0.608 1.911 -1.642", "O -2.187 2.640 -1.263", "O -0.366 0.982 -0.060", "Si -1.388 0.062 1.116", "O -2.763 0.688 0.398", "O -0.613 0.862 2.369", "O -0.690 -1.362 0.529", "F -2.339 -0.847 2.222", "O 2.036 0.799 0.167", "O 0.101 -1.616 -1.864", "O 2.109 0.382 2.766", "O 2.669 -1.119 -1.674", "H -2.138 0.261 -2.457", "H -2.666 2.022 -0.649", "H -3.600 0.400 0.791", "H -0.977 0.635 3.238", "H -0.996 -2.173 0.963", "H -0.194 -1.572 -0.874", "H 2.235 0.554 1.119", "H 2.351 0.070 -0.424", "H 0.834 0.871 0.077", "H 1.096 -1.438 -1.872", "H -0.369 -0.817 -2.288", "H 2.230 -0.530 3.071", "H 1.134 0.523 2.750", "H 3.185 -1.896 -1.400", "H 3.122 -0.770 -2.460"], "intermediate 3": ["O 0.728 -1.465 -2.744", "As 1.388 -0.098 -1.786", "O 1.905 -1.259 -0.506", "O -0.261 0.386 -0.975", "Si -0.769 2.053 -0.296", "O -1.536 2.426 -1.718", "O -1.580 1.186 0.902", "O 0.872 2.322 -0.081", "F -1.205 3.542 0.369", "O -0.215 -0.558 2.249", "O -0.085 -2.630 0.733", "O -2.008 -1.527 -0.885", "O 2.059 0.502 1.631", "H 0.535 -1.168 -3.651", "H 2.198 -0.744 0.282", "H -1.477 1.748 -2.406", "H -2.106 1.738 1.503", "H 1.098 3.226 0.186", "H -0.962 -0.357 -0.976", "H 0.721 -0.167 2.137", "H -0.823 0.086 1.743", "H -0.211 -1.440 1.726", "H 0.148 -3.500 1.092", "H 0.695 -2.310 0.211", "H -1.472 -2.145 -0.338", "H -2.095 -1.960 -1.748", "H 2.700 0.851 2.270", "H 1.757 1.262 1.076"], "saddle 4": ["O 2.450 0.576 0.018", "As 1.760 -0.663 -1.094", "O 2.184 0.278 -2.594", "O 0.048 -0.028 -0.955", "Si -1.009 2.024 -0.491", "O -1.552 1.801 -2.011", "O -1.632 1.068 0.706", "O 0.560 2.472 -0.283", "F -1.783 3.426 -0.168", "O -0.459 -0.744 2.228", "O -0.321 -2.935 0.926", "O -1.755 -2.059 -1.247", "O 1.954 -0.072 2.605", "H 1.899 1.398 -0.045", "H 2.236 -0.329 -3.352", "H -1.176 1.048 -2.492", "H -2.344 1.466 1.234", "H 0.718 3.400 -0.046", "H -0.605 -0.764 -1.069", "H 0.515 -0.437 2.420", "H -0.882 -0.064 1.620", "H -0.855 -2.750 0.116", "H -0.401 -1.637 1.710", "H 0.591 -3.028 0.605", "H -1.751 -2.524 -2.099", "H -2.684 -1.833 -1.080", "H 2.231 0.188 1.688", "H 2.064 0.723 3.150"], "the products' complex": ["O 3.104 0.292 0.115", "As 3.360 -1.296 -0.713", "O 2.309 -2.211 0.487", "O 2.050 -0.882 -1.909", "Si -1.457 0.522 -1.865", "O -0.568 -0.809 -1.532", "O -2.918 0.372 -1.191", "O -0.664 1.891 -1.541", "F -1.752 0.556 -3.447", "O -0.621 0.251 2.175", "O 0.926 1.842 0.589", "O -3.233 0.815 1.456", "O -0.231 -1.822 0.859", "H 3.785 0.427 0.798", "H 2.537 -3.158 0.473", "H 0.417 -0.805 -1.709", "H -3.047 0.537 -0.222", "H -0.052 1.922 -0.753", "H 1.255 2.697 0.905", "H -1.558 0.496 1.987", "H -0.384 -0.959 1.472", "H 2.245 -1.310 -2.761", "H 1.728 1.291 0.403", "H -0.073 0.912 1.681", "H 0.769 -1.980 0.775", "H -3.880 0.221 1.871", "H -3.548 1.712 1.658", "H -0.502 -1.524 -0.061"], "saddle 5": ["O -2.446 -1.296 -1.966", "As -3.302 -0.894 -0.375", "O -2.814 0.870 -0.508", "O -1.979 -1.365 0.701", "Si -0.624 -0.777 1.503", "O -1.037 -1.285 3.012", "O 0.495 -1.662 0.631", "O -0.696 0.839 1.141", "F 1.147 -0.177 2.555", "O 1.277 2.056 -0.228", "O 0.119 -1.516 -1.937", "O 1.101 0.723 -2.615", "O 2.857 1.141 1.563", "H -2.889 -2.050 -2.394", "H -3.587 1.437 -0.338", "H -0.368 -1.098 3.687", "H 0.326 -1.630 -0.950", "H -1.488 1.047 0.586", "H 1.415 -1.577 0.925", "H 0.493 1.686 0.264", "H 1.155 3.018 -0.255", "H 3.548 0.566 1.189", "H -0.898 -1.437 -1.997", "H 0.531 -0.608 -2.230", "H 1.220 1.257 -1.789", "H 1.986 0.639 -3.004", "H 2.094 0.512 2.044", "H 2.361 1.583 0.784"]}, "run_times": ["search by a learned potential (OrbMol-v2) plus a model of solvation (28 atoms): 930 s on 32 vCPUs (AMD EPYC).", "convergence of saddles, with the descents to their ends, by B3LYP-D4 in C-PCM water, in PySCF, 5 runs (28 atoms): 734 to 892 s each on 16 vCPUs (AMD EPYC).", "relaxation of the lowest candidates by B3LYP-D4 in C-PCM water, in PySCF, 5 runs (28 atoms): 453 to 613 s each on 16 vCPUs (AMD EPYC, Intel Xeon).", "vibrations by B3LYP-D4 in C-PCM water, in PySCF, 10 runs (28 atoms): 578 to 888 s each on 32 vCPUs (AMD EPYC, Intel Xeon).", "search by a learned potential (OrbMol-v2) plus a model of solvation, 2 runs (13 to 15 atoms): 99 to 392 s each on 16 vCPUs (AMD EPYC, Intel Xeon).", "relaxation of the lowest candidates by B3LYP-D4 in C-PCM water, in PySCF, 5 runs (2 to 15 atoms): 12 to 350 s each on 4 vCPUs (AMD EPYC, Intel Xeon).", "vibrations by B3LYP-D4 in C-PCM water, in PySCF (13 atoms): 223 s on 16 vCPUs (AMD EPYC).", "vibrations by B3LYP-D4 in C-PCM water, in PySCF, 4 runs (2 to 15 atoms): 7 to 311 s each on 4 vCPUs (AMD EPYC).", "search by a learned potential (OrbMol-v2) plus a model of solvation, 3 runs (2 to 8 atoms): 11 to 149 s each on 4 vCPUs (AMD EPYC).", "def2-TZVPD single points in PySCF, in four functionals in SMD water, and in ωB97M-V also in C-PCM and a vacuum, 10 runs (28 atoms): 624 to 1,101 s each on 8 vCPUs (AMD EPYC, Intel Xeon).", "def2-TZVPD single points in PySCF, in four functionals in SMD water, and in ωB97M-V also in C-PCM and a vacuum, 5 runs (2 to 15 atoms): 11 to 234 s each on 4 vCPUs (AMD EPYC)."]}